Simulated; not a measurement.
{"formula": "Ce4ThO10", "space_group": "I4/m", "property": "refractive index and optical absorption", "method": {"name": "r²SCAN by independent particles, moved to HSE06's gap, without excitons, local fields, phonons or spin–orbit coupling", "program": "dft", "known_error": "In our tests on 54 crystals with direct gaps over 1.2 eV, it missed the refractive index measured below the gap by 3% on average, while Abbe numbers were about a quarter too high, and absorption near the edge was often only half the measured."}, "notes": ["r²SCAN misplaces the f levels of Ce, so the transitions from or to them are unreliable.", "The onsets share the error of HSE06's gap. In our three tests on gaps that end in an empty f level, HSE06 without spin–orbit coupling lay 0 to 1.1 eV above the measured optical gap.", "Coordinates of k are in the reciprocal axes of the conventional cell.", "The remaining notes are on the crystal's structure and ground state.", "The gap in r²SCAN is typically 20 to 30% too narrow, by our tests.", "With spin–orbit coupling a gap in r²SCAN is usually too narrow, so it needn't be nearer the real one than the gap without."], "caution": "Some of these results are doubtful; see the notes after them.", "structure": {"cell": {"a": 8.652, "c": 5.472}, "sites": [["Ce", "8h", 0.1987, 0.4005, 0], ["Th", "2a", 0, 0, 0], ["O", "4d", 0, 0.5, 0.25], ["O", "16i", 0.1004, 0.2027, 0.2527]], "relaxed_in": "r²SCAN", "starting_structure": "a calculated one from the Alexandria database"}, "values": {"refractive_index_at_long_wavelengths": 2.34, "electronic_permittivity": 5.45, "refractive_index_at_589_nm": 2.46, "birefringence_at_long_wavelengths": 0.001, "birefringence_at_589_nm": 0.001, "abbe_number": 14, "onset_of_direct_absorption_at_1_per_μm_eV": 3.59, "onset_above_band_gap_eV": 0.07, "onset_of_direct_absorption_at_10_per_μm_eV": 3.76, "direct_absorption_at_589_nm_per_μm": 0, "efficiency_of_an_ideal_solar_cell_0.5_μm_thick_by_direct_absorption_percent": 0.9}, "ground_state": {"method": "r²SCAN", "program": "dft", "energy_above_hull_meV_per_atom": 5, "magnetic_order": "none"}, "notes_on_the_results": {"notes": ["Every transition is moved up by 1.34 eV, which makes the least direct gap 3.54 eV, as in HSE06. That is also its band gap, to within 0.02 eV.", "The transition across r²SCAN's least direct gap, at a point near k = (0.25, 0.17, 0.5), is forbidden or nearly so: its Kane energy 2|p|²/m is under 0.01 eV. No transition at that point up to 3.0 eV higher has a mean Kane energy of 1 eV.", "Up to 11 eV, the mean ε₂, smoothed by 0.1 eV, has a peak of 9.4 at 4.1 eV.", "Spin–orbit coupling, which is left out, narrows the least direct gap by 0.13 eV, and may move the onsets by as much."]}, "run_times": {"this_property": ["HSE06 single point with band energies (15 atoms, 45 k-points, bands at 9 k-points): 3.7 min on 16 vCPUs (Intel Xeon).", "r²SCAN single point with independent-particle optics (15 atoms, 96 k-points, 48-point k-mesh for the optics, 165 bands, k·p interpolation between the k-points): 1.7 min on 4 vCPUs (Intel Xeon).", "r²SCAN single point with independent-particle optics (15 atoms, 96 k-points, 1 k-point for the optics, 82 empty bands): 26 s on 4 vCPUs (Intel Xeon).", "Together these used 67 vCPU-minutes."]}}